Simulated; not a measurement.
{"material": "amorphous Hf₇₁Zr₁₅Nb₁₄ oxide", "family": "amorphous high-κ oxides", "design": {"base": "Hf", "second": "Zr", "second_percent": 15, "third": "Nb", "third_percent": 14, "fourth": null, "fourth_percent": 0, "nitrogen": 0}, "nominal_atomic_percent": {"Hf": 23.13, "Nb": 4.56, "O": 67.43, "Zr": 4.89}, "method": "One cell of this glass, which learned potentials quenched from the melt and DFT then relaxed. One cell's values scatter about the glass's. Springs kept the hot anions from pairing. So fast a quench leaves more disorder than a real glass has, and the composition may really crystallise or unmix. VASP then calculated the cells in r²SCAN+rVV10 at one k-point, without spin. A cell counts as relaxed if no force is over 0.15 eV/Å. A learned potential proposes how the ions follow a strain or a field, and directions in which it slides are pinned. That can leave one cell's modulus a fifth too high. The moduli are Voigt's averages, an upper bound. Neighbours are counted within 1.32 times the cation's usual distance to its three nearest anions, and their means are over the cations. The mean bond length averages each kind of bond's median. The formation energy is from the elements' crystals and molecules, whose runs had their own cutoff and k-meshes, with no correction. The electrons' responses are plain r²SCAN's. The spectrum is of independent electrons on a finer mesh, with the empty bands raised by HSE06's shift. Tauc's line is fitted where α is 30,000 to 200,000 per cm, and no gap is given where it ends well below the cells' lowest transitions. The index is at 633 nm, from ε∞ in a finite field, with that spectrum's dispersion.", "check_against_measurements": {"summary": "Against measurements on dense films and bulk glasses of oxides and oxynitrides, this method's mean error, and its root-mean-square error in a change, were: density 1% low and 5% (45 cases); Young's modulus 18% low and 21% (29 cases); index 1% high and 3% (34 cases); dielectric constant κ 3% low and 37% (76 cases); Tauc gap 13% low and 23% (31 cases, and 1 with no value). Over amorphous materials of all sorts, they were 1% high and 2% for 50 bond lengths, and 1% high and 13% for 53 coordination numbers. No formation energy or thermal conductivity was compared.", "properties": {"density": {"bar": "met", "least_change_taken_as_resolved": "12%"}, "Young's modulus": {"bar": "missed, with an error in a change of 21% (23% among films), against a bar of 11% and 64% for predicting no change", "least_change_taken_as_resolved": "26%"}, "refractive index": {"bar": "missed, with an error in a change of 4.1% among films, against a bar of 3.5% and 19% for predicting no change", "least_change_taken_as_resolved": "7%"}, "dielectric constant κ": {"bar": "missed, with an error in a change of 37% (45% among films), against a bar of 15% and 90% for predicting no change", "least_change_taken_as_resolved": "57%"}, "Tauc gap": {"bar": "missed, with an error in a change of 23%, against a bar of 9% and 39% for predicting no change", "least_change_taken_as_resolved": "26%"}, "mean bond length": {"bar": "missed, with an error in a change of 2.7% among films, against a bar of 2% and 22% for predicting no change", "least_change_taken_as_resolved": "4%"}, "mean coordination number": {"bar": "missed, with an error in a change of 13% (15% among films), against a bar of 10% and 69% for predicting no change", "least_change_taken_as_resolved": "17%"}}}, "atoms_in_the_cell": {"Hf": 23, "Nb": 4, "O": 66, "Zr": 5}, "density_g_per_cm3": 8.422, "youngs_modulus_gpa": 161.063, "mean_coordination": 6.469, "mean_bond_length_angstrom": 2.094, "formation_energy_ev_per_atom": -3.609, "static_dielectric_constant": 21.879, "refractive_index": 2.171, "tauc_gap_ev": 4.074, "bulk_modulus_gpa": 141.633, "shear_modulus_gpa": 61.453, "electronic_dielectric_constant": 4.553, "hse06_gap_between_levels_at_gamma_ev": 4.233, "failures": [], "structure_from_the_learned_potential": {"cubic_cell_side_angstrom": 10.604, "positions_angstrom": {"Hf": [[7.492, 5.197, 4.408], [1.497, 5.255, 6.482], [8.807, 4.831, 7.418], [1.499, 10.268, 5.652], [5.508, 6.24, 7.422], [9.068, 0.887, 7.965], [10.257, 0.745, 0.371], [6.865, 0.541, 0.955], [8.843, 2.633, 2.81], [1.367, 2.163, 7.433], [9.599, 7.969, 6.097], [0.309, 4.406, 0.365], [10.412, 8.153, 0.845], [4.088, 3.758, 9.96], [4.449, 6.44, 2.126], [7.885, 3.292, 9.95], [6.859, 2.04, 5.4], [4.047, 4.004, 5.336], [6.512, 9.485, 6.439], [3.586, 7.715, 4.978], [8.279, 8.189, 9.1], [4.692, 10.176, 3.265], [5.117, 1.452, 8.166]], "Nb": [[3.268, 0.737, 0.624], [5.268, 3.262, 2.345], [2.573, 6.433, 9.583], [1.978, 9.066, 8.311]], "O": [[0.299, 6.172, 1.372], [0.246, 9.866, 1.733], [0.151, 1.486, 9.043], [5.12, 10.068, 7.911], [0.321, 9.082, 7.394], [2.579, 6.726, 3.423], [2.527, 8.527, 6.539], [6.759, 6.272, 2.831], [4.812, 8.08, 3.346], [8.181, 1.207, 9.961], [4.33, 9.706, 1.229], [4.212, 5.459, 8.847], [3.463, 5.963, 6.098], [1.893, 4.267, 4.56], [4.038, 2.606, 3.817], [3.641, 7.861, 8.761], [3.354, 2.136, 8.951], [5.778, 0.089, 4.995], [3.831, 2.611, 1.042], [2.904, 10.051, 9.806], [2.222, 0.244, 7.518], [5.146, 4.655, 0.969], [7.108, 2.784, 1.252], [1.531, 1.445, 0.633], [8.619, 7.25, 0.241], [5.879, 3.025, 9.287], [2.716, 3.654, 6.92], [2.976, 6.406, 0.787], [0.016, 9.303, 4.714], [0.145, 3.938, 7.149], [5.796, 5.113, 5.706], [5.365, 7.852, 6.026], [6.791, 3.322, 3.664], [1.276, 3.93, 2.151], [5.079, 2.539, 6.387], [9.672, 2.856, 0.838], [2.02, 4.458, 9.898], [0.373, 6.488, 5.244], [9.14, 8.139, 2.553], [1.334, 8.001, 9.974], [5.489, 7.422, 0.622], [8.248, 1.182, 4.235], [10.591, 1.716, 3.282], [9.311, 6.94, 7.926], [8.407, 6.267, 5.778], [6.904, 9.675, 2.513], [7.029, 5.21, 8.234], [2.943, 0.641, 2.55], [8.736, 0.67, 1.792], [8.532, 2.854, 8.123], [8.098, 8.95, 5.08], [6.399, 7.858, 8.399], [1.411, 6.397, 8.085], [9.359, 4.709, 9.682], [8.037, 3.665, 5.817], [9.285, 4.557, 3.385], [5.231, 0.664, 10.181], [7.002, 9.357, 10.491], [7.082, 0.99, 7.12], [4.564, 4.854, 3.392], [1.955, 1.606, 5.304], [8.371, 9.506, 7.52], [9.715, 9.542, 10.0], [10.439, 1.04, 6.538], [5.564, 1.246, 2.369], [3.101, 9.674, 4.496]], "Zr": [[1.889, 2.297, 3.352], [7.234, 7.838, 1.679], [0.865, 5.593, 3.349], [9.127, 9.99, 3.465], [5.009, 9.072, 9.879]]}}, "structure_relaxed_by_dft": {"cubic_cell_side_angstrom": 10.57, "positions_angstrom": {"Hf": [[7.488, 5.193, 4.422], [1.485, 5.244, 6.424], [8.767, 4.833, 7.437], [1.516, 10.312, 5.646], [5.465, 6.26, 7.374], [9.037, 0.897, 7.998], [10.251, 0.763, 0.434], [6.863, 0.525, 0.97], [8.835, 2.62, 2.835], [1.363, 2.216, 7.512], [9.59, 7.968, 6.099], [0.299, 4.367, 0.334], [10.382, 8.138, 0.87], [4.04, 3.901, 10.048], [4.456, 6.362, 2.1], [7.825, 3.298, 9.964], [6.844, 2.032, 5.428], [4.035, 3.983, 5.328], [6.485, 9.47, 6.477], [3.552, 7.699, 4.915], [8.259, 8.165, 9.087], [4.693, 10.138, 3.28], [5.063, 1.537, 8.199]], "Nb": [[3.307, 0.786, 0.641], [5.311, 3.236, 2.356], [2.518, 6.41, 9.518], [2.018, 9.084, 8.279]], "O": [[0.342, 6.155, 1.317], [0.276, 9.827, 1.772], [0.151, 1.542, 9.085], [5.081, 10.1, 7.918], [0.343, 9.095, 7.434], [2.594, 6.707, 3.275], [2.562, 8.553, 6.525], [6.719, 6.24, 2.83], [4.799, 8.045, 3.308], [8.156, 1.197, 9.962], [4.353, 9.692, 1.218], [4.158, 5.44, 8.719], [3.436, 5.962, 6.032], [1.911, 4.282, 4.515], [4.075, 2.563, 3.852], [3.645, 7.848, 8.762], [3.335, 2.205, 9.035], [5.763, 0.106, 5.003], [3.773, 2.702, 1.132], [2.887, 10.056, 9.803], [2.261, 0.316, 7.498], [5.354, 4.62, 0.985], [7.125, 2.727, 1.318], [1.549, 1.481, 0.681], [8.592, 7.22, 0.259], [5.821, 3.082, 9.336], [2.701, 3.653, 6.891], [3.126, 5.798, 0.656], [0.025, 9.303, 4.753], [0.134, 3.972, 7.155], [5.78, 5.115, 5.678], [5.315, 7.868, 5.978], [6.806, 3.309, 3.695], [1.244, 3.918, 2.12], [5.078, 2.557, 6.408], [9.62, 2.843, 0.849], [1.865, 4.407, 9.658], [0.41, 6.519, 5.194], [9.107, 8.095, 2.566], [1.429, 7.947, 10.054], [5.435, 7.391, 0.6], [8.243, 1.181, 4.262], [0.018, 1.69, 3.239], [9.323, 6.931, 7.928], [8.408, 6.275, 5.778], [6.879, 9.645, 2.538], [6.978, 5.252, 8.212], [2.959, 0.631, 2.544], [8.717, 0.654, 1.825], [8.475, 2.86, 8.141], [8.07, 8.933, 5.102], [6.387, 7.898, 8.314], [1.448, 6.48, 7.986], [9.28, 4.72, 9.677], [8.023, 3.674, 5.83], [9.269, 4.56, 3.384], [5.231, 0.709, 10.182], [6.999, 9.315, 10.471], [7.071, 0.988, 7.137], [4.561, 4.807, 3.375], [1.951, 1.648, 5.251], [8.377, 9.488, 7.521], [9.72, 9.512, 9.991], [10.433, 1.076, 6.588], [5.518, 1.233, 2.338], [3.08, 9.65, 4.464]], "Zr": [[1.922, 2.308, 3.298], [7.201, 7.808, 1.684], [0.856, 5.582, 3.297], [9.094, 9.954, 3.496], [5.001, 9.071, 9.844]]}}, "run_times": ["melt and quench on the learned potential PET-MAD-S 1.6 (with VASP's single points, to correct its pressure), 6 runs (98 to 102 atoms): 8,317 to 11,245 s each on 4 vCPUs (AMD EPYC).", "r²SCAN+rVV10 relaxation in VASP, 6 runs (98 to 102 atoms): 352 to 1,061 s each on 16 vCPUs (AMD EPYC, Intel Xeon).", "r²SCAN response to a field in VASP, 4 runs (98 to 102 atoms): 1,779 to 2,321 s each on 16 vCPUs (AMD EPYC, Intel Xeon).", "r²SCAN+rVV10 force constants in VASP, 4 runs (98 to 102 atoms): 616 to 1,087 s each on 16 vCPUs (AMD EPYC, Intel Xeon).", "r²SCAN+rVV10 elastic constants in VASP, 6 runs (98 to 102 atoms): 953 to 2,432 s each on 16 vCPUs (AMD EPYC, Intel Xeon).", "HSE06 levels in VASP, 4 runs (98 to 102 atoms): 232 to 462 s each on 16 vCPUs (AMD EPYC, Intel Xeon).", "r²SCAN optical spectrum in VASP, 4 runs (98 to 102 atoms): 616 to 995 s each on 16 vCPUs (Intel Xeon)."]}